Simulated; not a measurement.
{"formula": "C30H18N10PtS6", "space_group": "P-1", "property": "Bader charges", "method": {"name": "r²SCAN+rVV10, with Bader's analysis of the density", "program": "our DFT code", "known_error": "In our tests on over 100 crystals, our DFT code's and VASP's mean charges of an element differed by 0.01 e in the median, and by about 0.3 e at most, in perchlorates, where our DFT code's match a calculation with all the electrons."}, "notes": ["Sites are numbered by element in the order of the structure's list, and are given only where an element's atoms differ by 0.05 e or more.", "A Bader charge is not an oxidation state: in a salt it's usually smaller, and in an alloy it also counts how the atoms share the space.", "Our own script averages the atoms' charges, and gives any maximum of the density on a bond between two like atoms of a non-metal or metalloid to those atoms.", "The values leave out spin–orbit coupling."], "caution": "The crystal's structure or ground state is in some doubt; see the notes after the results.", "structure": {"cell": {"a": 9.065, "b": 9.194, "c": 9.389, "alpha": 80.18, "beta": 85.74, "gamma": 80.88}, "sites": [["Pt", "1a", 0, 0, 0], ["C", "2i", 0.0741, 0.963, 0.6674], ["C", "2i", 0.0773, 0.3421, 0.9536], ["C", "2i", 0.099, 0.3834, 0.3287], ["C", "2i", 0.1009, 0.5273, 0.3596], ["C", "2i", 0.1938, 0.2654, 0.3981], ["C", "2i", 0.2796, 0.441, 0.5237], ["C", "2i", 0.2895, 0.292, 0.4992], ["C", "2i", 0.3302, 0.0766, 0.0472], ["C", "2i", 0.3728, 0.4705, 0.6283], ["C", "2i", 0.3946, 0.178, 0.5739], ["C", "2i", 0.4352, 0.605, 0.1984], ["C", "2i", 0.4441, 0.6474, 0.754], ["C", "2i", 0.4504, 0.46, 0.1724], ["C", "2i", 0.4767, 0.3567, 0.7006], ["C", "2i", 0.4868, 0.2093, 0.6688], ["N", "2i", 0.1701, 0.8928, 0.6074], ["N", "2i", 0.175, 0.4089, 0.91], ["N", "2i", 0.1881, 0.5568, 0.4543], ["N", "2i", 0.3609, 0.6107, 0.6586], ["N", "2i", 0.3902, 0.1245, 0.1307], ["H", "2i", 0.0224, 0.3674, 0.2514], ["H", "2i", 0.0264, 0.6217, 0.3062], ["H", "2i", 0.1972, 0.153, 0.3758], ["H", "2i", 0.2824, 0.6925, 0.6069], ["H", "2i", 0.3544, 0.691, 0.1414], ["H", "2i", 0.3818, 0.427, 0.0973], ["H", "2i", 0.3979, 0.0647, 0.5541], ["H", "2i", 0.4267, 0.763, 0.7692], ["H", "2i", 0.4334, 0.8783, 0.2756], ["S", "2i", 0.0614, 0.9343, 0.2499], ["S", "2i", 0.07, 0.7404, 0.983], ["S", "2i", 0.2562, 0.0076, 0.9218]], "relaxed_in": "r²SCAN+rVV10", "starting_structure": "a measured one from the Crystallography Open Database"}, "values": {"mean_charges_e": {"Pt": 0.54, "C": 0.26, "N": -1.3, "H": 0.15, "S": 0.31}, "charges_of_unlike_sites_e": {"C1": 0.59, "C2": 0.59, "C3": -0.02, "C4": 0.6, "C5": -0.02, "C6": 0.57, "C7": -0.01, "C8": 0.59, "C9": 0.48, "C10": -0.02, "C11": -0.01, "C12": 0.51, "C13": 0.03, "C14": 0.04, "C15": -0.01, "N1": -1.31, "N2": -1.26, "N3": -1.29, "N4": -1.36, "N5": -1.27, "H1": 0.1, "H2": 0.08, "H3": 0.1, "H4": 0.54, "H5": 0.1, "H6": 0.14, "H7": 0.08, "H8": 0.16, "H9": 0.1}, "mean_basin_volumes_Å3": {"Pt": 16.0, "C": 10.2, "N": 18.6, "H": 5.8, "S": 24.7}}, "ground_state": {"method": "r²SCAN+rVV10", "program": "our DFT code", "energy_above_hull_meV_per_atom": 255, "magnetic_order": "none"}, "notes_on_the_results": {"notes": ["The remaining notes are on the crystal's structure and ground state.", "In our tests on crystals of molecules, so narrow a gap in r²SCAN+rVV10 was typically 25 to 40% narrower than HSE06's."]}, "run_times": {"this_property": ["Our DFT code, r²SCAN+rVV10 single point with Bader charges (65 atoms, 60 k-points): 75 s on 16 vCPUs (Intel Xeon)."]}}